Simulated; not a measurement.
{"formula": "Sr2Pt4ZnGe3", "space_group": "P-4m2", "property": "optical response and colour of a metal", "method": {"name": "r²SCAN", "program": "dft", "known_error": "In our tests on 21 metals, its reflectance near 633 nm missed the measured one by 4 percentage points in the median, but by 19 to 28 in copper, TiN and AuAl₂, and in an earlier test by 38 in VN."}, "notes": ["The spectrum is that of independent particles, without local fields or spin–orbit coupling. The free electrons' damping isn't calculated, but taken as 0.1 eV. The transitions between bands are smeared by 0.1 eV, and their lifetimes, which would smooth peaks and dips, are left out.", "A reflectance is a flat surface's at normal incidence, and the colour is that of its mirror reflection in daylight. They and ε are means over polarisations. The film is free-standing and has that mean ε, and the sunlight is AM1.5G. The sphere is far smaller than the wavelength, and a value for a range is a mean over photon energy.", "The lowest plasmon is taken as the first energy at which ε₁ rises through zero with an ε₂ under 2, or under 5 if that zero is sharp. The strongest peak of energy loss can lie far higher. Over 8 eV ε₁ often grazes zero, so the plasmon can be many eV wide, and another zero could have counted. Its energy hasn't been tested against measurement."], "values": {"unscreened_plasma_energy_of_free_electrons_eV": 4.53, "least_unscreened_plasma_energy_over_polarisations_eV": 3.68, "polarisation_of_plasmon_and_onset": "across c", "lowest_plasmon_eV": 13.89, "interband_onset_eV": null, "reflectance_percent": {"450 nm": 49, "550 nm": 53, "633 nm": 59, "650 nm": 60}, "permittivity_at_633_nm": {"ε1": -7.2, "ε2": 12}, "interband_ε2": {"0.5 eV": 73, "0.75 eV": 50, "1 eV": 28, "1.25 eV": 19, "1.5 eV": 16, "2 eV": 11, "3 eV": 8.6, "5 eV": 5.5}, "plasmonic_quality_−ε1/ε2_at_633_nm": 0.58, "colour_CIELAB": {"L*": 78, "a*": 0, "b*": 6, "C*": 6}, "sunlight_absorbed_by_an_opaque_piece_percent": 38, "daylight_through_a_10_nm_film_percent": 37, "width_of_hyperbolic_range_eV": 0.0, "absorption_of_a_small_sphere_in_water_um2_per_um3": {"400 to 700 nm": 25, "700 to 1350 nm": 6.7}, "mean_interband_ε2_from_800_to_2500_nm": 34}, "structure": {"cell": {"a": 4.405, "c": 10.107}, "sites": [["Sr", "2g", 0, 0.5, 0.2527], ["Pt", "1a", 0, 0, 0], ["Pt", "1b", 0.5, 0.5, 0], ["Pt", "2g", 0, 0.5, 0.6271], ["Zn", "1c", 0.5, 0.5, 0.5], ["Ge", "1d", 0, 0, 0.5], ["Ge", "2g", 0, 0.5, 0.8741]], "relaxed_in": "r²SCAN", "starting_structure": "a calculated one from the Alexandria database"}, "ground_state": {"method": "r²SCAN", "program": "dft", "energy_above_hull_meV_per_atom": 7, "magnetic_order": "none"}, "notes_on_the_results": {"notes": ["The free electrons' plasma energy is 4.53 eV (4.9 across c and 3.7 along c). The plasmon is given for light polarised across c, where the crystal conducts best. That polarisation's ε₁ first rises through zero at 2.12 eV, but with an ε₂ of 11 that is too damped to count as a plasmon. The lowest zero that is sharp, or has little loss, is the plasmon at 13.89 eV.", "For light polarised across c, the ε₂ of the transitions between bands is already over 1 at 0.3 eV, the lowest energy that is looked at, so no onset is given. A clear window, in which it stays under 1 just above the plasmon, is looked for only where the plasmon lies under 5 eV.", "At 633 nm, by axis, ε is −3.1 + 12i across c and −15 + 14i along c. Depending on the polarisation, it reflects 51% across c and 74% along c, a contrast of 23 points.", "The absorption of a small sphere of it in water has no strong, clear peak between 0.5 and 5 eV, but rises to 57 μm² per μm³ by 5 eV. The sphere's plasmon needs ε₁ near −3.5 and a small ε₂.", "From 3.48 eV to 4.54 eV, ε₁ is negative for one polarisation and positive for another, and that is the widest of several such stretches. But to count as hyperbolic it has to be larger in size than ε₂ in both, and no such range is 0.05 eV wide. Within that stretch it comes nearest at 3.68 eV, where ε is −1.8 + 7.8i across c and 1.2 + 4.9i along c."]}, "run_times": {"this_property": ["r²SCAN single point with independent-particle optics (10 atoms, 294 k-points, 147-point k-mesh for the optics, 164 bands, k·p interpolation between the k-points): 2.2 min on 4 vCPUs (AMD EPYC)."]}}